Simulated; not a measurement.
{"formula": "Sr4ScV3O12", "space_group": "I4/mmm", "property": "electric field gradients and quadrupole couplings", "method": {"name": "r²SCAN+U (U = 1 eV on V)", "program": "dft", "known_error": "In our tests on 74 crystals, none a known magnet or with a U, 83 quadrupole couplings lay typically 10% from the measured ones, but small ones can be far off, and in four salts with nearly degenerate d orbitals Fe's Mössbauer splittings were mostly 1.6 to 3 times too large."}, "notes": ["The gradients are for atoms at rest. Vzz is the tensor's principal value of largest size. A coupling is the size of eQVzz/h, for the isotope's tabulated quadrupole moment Q (Stone, IAEA, INDC(NDS)-0833, 2021). A site's number counts its element's sites in the structure's order.", "The gradients are those of the magnetic state, whose order, uneven filling of the orbitals or slight distortion can give a site a gradient or an asymmetry that the structure's symmetry forbids. Where it makes a site's atoms differ, the largest is given. An NQR line leaves out the hyperfine field of that order, which would split it.", "The remaining notes are on the crystal's structure and ground state.", "r²SCAN+U can choose the wrong magnetic order, or give one to a crystal that really has none.", "A U can give moments to a compound with one d electron that really has none, as it does the metal SrVO₃, and VO₂, whose ions really pair.", "With a U, an order of the d orbitals can distort a crystal far more than it really does."], "caution": "Some of these results are doubtful; see the notes after them.", "structure": {"cell": {"a": 7.761, "c": 7.868}, "sites": [["Sr", "8f", 0.25, 0.25, 0.25], ["Sc", "2a", 0, 0, 0], ["V", "2b", 0, 0, 0.5], ["V", "4c", 0, 0.5, 0], ["O", "4d", 0, 0.5, 0.25], ["O", "4e", 0, 0, 0.261], ["O", "8i", 0.2639, 0, 0], ["O", "8j", 0.2573, 0.5, 0]], "relaxed_in": "r²SCAN+U (U = 1 eV on V)", "starting_structure": "a calculated one from the Alexandria database"}, "values": {"sites": {"Sr": {"Vzz_1e21_V_per_m2": 1.25, "asymmetry": 0.86, "isotope": "87Sr", "quadrupole_coupling_size_MHz": 9.25, "highest_NQR_line_MHz": 1.45}, "Sc": {"Vzz_1e21_V_per_m2": 0.2, "asymmetry": 0.0, "isotope": "45Sc", "quadrupole_coupling_size_MHz": 1.09, "highest_NQR_line_MHz": 0.233}, "V1": {"Vzz_1e21_V_per_m2": -2.58, "asymmetry": 0.0, "Vzz_axis": "along c (towards a neighbouring O)", "isotope": "51V", "quadrupole_coupling_size_MHz": 3.25, "highest_NQR_line_MHz": 0.696}, "V2": {"Vzz_1e21_V_per_m2": 2.51, "asymmetry": 0.41, "Vzz_axis": "at right angles to c (towards a neighbouring O)", "isotope": "51V", "quadrupole_coupling_size_MHz": 3.15, "highest_NQR_line_MHz": 0.664}, "O1": {"Vzz_1e21_V_per_m2": 5.3, "asymmetry": 0.0, "isotope": "17O", "quadrupole_coupling_size_MHz": 3.28, "highest_NQR_line_MHz": 0.984}, "O2": {"Vzz_1e21_V_per_m2": 1.92, "asymmetry": 0.0, "isotope": "17O", "quadrupole_coupling_size_MHz": 1.19, "highest_NQR_line_MHz": 0.357}, "O3": {"Vzz_1e21_V_per_m2": -0.79, "asymmetry": 0.93, "isotope": "17O", "quadrupole_coupling_size_MHz": 0.489, "highest_NQR_line_MHz": 0.131}, "O4": {"Vzz_1e21_V_per_m2": 4.84, "asymmetry": 0.06, "isotope": "17O", "quadrupole_coupling_size_MHz": 3.0, "highest_NQR_line_MHz": 0.898}}}, "ground_state": {"method": "r²SCAN+U", "program": "dft", "energy_above_hull_meV_per_atom": 35, "magnetic_order": "ferromagnetic", "kind_of_order_is_decided_in_this_method": false}, "notes_on_the_results": {"notes": ["By Löwdin's projections, V1's d orbitals hold 3.14 electrons, and dxy + dx²−y² − (dxz + dyz)/2 − dz² is −0.08, with z along the axis of Vzz; V2's d orbitals hold 3.17 electrons, and dxy + dx²−y² − (dxz + dyz)/2 − dz² is −0.18, with z along the axis of Vzz. These counts move charge from anions to cations, so they compare only between sites with like neighbours, and to about 0.03 electron. A positive imbalance makes Vzz more positive, but uneven p orbitals, which aren't counted, often outweigh it.", "Where the asymmetry is near 1, Vzz's sign and axis say little.", "The remaining notes are on the crystal's structure and ground state.", "The crystal's relaxation began in space group Im-3m with 20 atoms in the primitive cell, and didn't keep that symmetry.", "The magnetic order is undecided, since the lowest states are too close to rank with confidence.", "The gap depends on the order: in r²SCAN+U and on the same k-points, another state, with opposed spins and no net moment, has a gap that is 0.24 eV wider.", "The electrons with a U may settle in several states, and this is the lowest that a search found in this cell."]}, "run_times": {"this_property": ["r²SCAN+U single point with electric field gradients (20 atoms, 192 k-points, spin-polarised): 19 s on 16 vCPUs (AMD EPYC).", "r²SCAN+U single point (20 atoms, 192 k-points, spin-polarised): 20 s on 16 vCPUs (AMD EPYC).", "Together these used 10 vCPU-minutes."]}}